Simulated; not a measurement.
{"formula": "CrTiO3", "space_group": "P1", "property": "piezoelectric response", "method": {"name": "r²SCAN+U (U = 1 eV on Cr and 1.4 eV on Ti), from the Berry phases and stresses of strained cells, the Born charges and the vibrations at Γ, at 0 K, with those charges from Berry phases, and with the electronic permittivity in HSE06, in its magnetic order", "program": "dft", "known_error": "In our tests of r²SCAN on three crystals like wurtzite, d₃₃ was 2 to 20% from the measured one, and a soft crystal's coefficients, or those whose electrons' and atoms' parts largely cancel, can be much further off; none of those tests was on a magnet."}, "notes": ["Perturbation theory here doesn't take r²SCAN with spin, so the electronic permittivity, on which k² and g rest in part, is HSE06's. In our tests HSE06's electronic permittivity was 5% below the measured one in MnO, and 7 to 25% below PBEsol+U's in four oxides.", "The coefficients are the independent ones of one domain, in Voigt's notation, with x along a and y in the plane of a and b. e is for a held strain, and d for a free crystal. Both change sign in the inverted crystal.", "The remaining notes are on the crystal's structure and ground state.", "The crystal's structure is within 0.1 Å of space group P-1.", "In our tests on oxides, the gap in r²SCAN with a U missed measured ones by 0.5 eV on average, and was about as often too wide as too narrow.", "r²SCAN+U can choose the wrong magnetic order, or give one to a crystal that really has none.", "With a U, an order of the d orbitals can distort a crystal far more than it really does."], "caution": "The crystal's structure or ground state is in some doubt; see the notes after the results.", "structure": {"cell": {"a": 5.044, "b": 5.051, "c": 5.416, "alpha": 63.62, "beta": 63.24, "gamma": 60.21}, "sites": [["Cr", "1a", 0, 0, 0], ["Cr", "1a", 0.3109, 0.3073, 0.0706], ["Ti", "1a", 0.5062, 0.5144, 0.4756], ["Ti", "1a", 0.8122, 0.7907, 0.5949], ["O", "1a", 0.0923, 0.4006, 0.791], ["O", "1a", 0.2106, 0.92, 0.2779], ["O", "1a", 0.3939, 0.7096, 0.7894], ["O", "1a", 0.5988, 0.2077, 0.288], ["O", "1a", 0.7102, 0.1048, 0.7897], ["O", "1a", 0.9134, 0.6061, 0.2704]], "relaxed_in": "r²SCAN+U (U = 1 eV on Cr and 1.4 eV on Ti)", "starting_structure": "a calculated one from the Open Quantum Materials Database"}, "values": {"largest_longitudinal_e_C_per_m2": 0.9, "largest_longitudinal_d_pC_per_N": 3.9, "largest_shear_d_pC_per_N": 6.8, "size_of_hydrostatic_d_pC_per_N": 1.9, "largest_longitudinal_g_mV_m_per_N": 29.3, "largest_thickness_coupling_k2_percent": 2.0, "largest_shear_thickness_coupling_k2_percent": 3.2, "largest_clamped_film_e31f_C_per_m2": 0.87, "largest_harvesting_figure_GPa": 6.2, "e_C_per_m2": {"e11": -0.66, "e12": -0.41, "e13": 0.08, "e14": -0.64, "e15": 0.05, "e16": -0.06, "e21": -0.3, "e22": -0.35, "e23": 0.13, "e24": 0.15, "e25": -0.5, "e26": -0.02, "e31": 0.09, "e32": -0.13, "e33": 0.16, "e34": -0.06, "e35": -0.22, "e36": -0.09}, "d_pC_per_N": {"d11": -3.0, "d12": -0.9, "d13": 2.1, "d14": -6.1, "d15": 0.4, "d16": -0.4, "d21": -1.2, "d22": -1.1, "d23": 1.6, "d24": 1.4, "d25": -4.6, "d26": -0.9, "d31": 0.2, "d32": -0.8, "d33": 0.8, "d34": -0.4, "d35": -2.0, "d36": -1.4}}, "ground_state": {"method": "r²SCAN+U", "program": "dft", "energy_above_hull_meV_per_atom": 23, "magnetic_order": "antiferromagnetic"}, "notes_on_the_results": {"notes": ["Elastic constants, with the atoms free and no field: C₁₁ = 322, C₁₂ = 144, C₁₃ = 156, C₂₂ = 364, C₂₃ = 166, C₃₃ = 318, C₄₄ = 111, C₅₅ = 113 and C₆₆ = 87.8 GPa, among others.", "The longitudinal e is largest in size along (x, y, z) = (0.75, 0.55, 0.36), at −0.90 C/m². Of that, −0.44 comes from the electrons with the atoms held, and −0.46 from the atoms' shifts, to which the vibration at 491 cm⁻¹ (91% O, by kinetic energy) gives −0.31.", "A plate's most nearly longitudinal thickness vibration has a coupling k² of up to 2.0%, with the plate's normal along (x, y, z) = (0.79, 0.53, 0.32). Along it, the static permittivity with the cell held is 14.4, and the stiffness against stretching is 316 GPa. A shear thickness vibration's k² is up to 3.2%, with the normal along (x, y, z) = (−0.75, 0.66, 0.00). Its motion is along (x, y, z) = (−0.11, −0.02, 0.99), with an e of 0.67 C/m² in size and a stiffness at zero field of 108 GPa. The static permittivity along that normal is 14.3.", "In a film that its substrate holds in the plane, the transverse coefficient e₃₁,f, which is the charge on its faces for a stretch in the plane, is up to 0.87 C/m² in size, with the film's normal along (x, y, z) = (0.87, 0.37, 0.33). With that normal, e₃₁,f is +0.87 C/m² for a stretch along (x, y, z) = (−0.14, −0.45, 0.88), against −0.19 for one across that. Of the +0.87, +0.33 comes from the electrons with the atoms held, and +0.54 from the atoms' shifts. The harvesting figure e₃₁,f²/ε is up to 6.2 GPa, with the normal along (x, y, z) = (−1.00, 0.00, 0.06), where e₃₁,f is 0.86 C/m² in size and the film's relative permittivity is 13.4.", "In size, the largest longitudinal d is 3.9 pC/N, along (x, y, z) = (0.78, 0.53, 0.32). The largest voltage coefficient g of a plate with electrodes on its faces, which is d over the free crystal's permittivity, both along its normal, is 29.3 mV m/N, along (x, y, z) = (0.82, 0.50, 0.28). The largest shear coefficient of any cut is 6.8 pC/N in size, with the field along a, and the shear in the plane normal to the field. The hydrostatic coefficient, which is the polarisation that an equal pressure on all sides gives, is 1.9 pC/N in size.", "For comparison, the crystal was relaxed again and calculated wholly in PBEsol, with a U of 2.8 eV on Cr and 4 eV on Ti. Its volume there is 0.4% larger. Its gap on the k-mesh is then 2.01 eV. That gives a largest longitudinal e of 0.43 C/m² and d of 2.2 pC/N. That relaxation, and any run in PBEsol with phonons or Berry phases, count in this record's times, but not in its values.", "The remaining notes are on the crystal's structure and ground state.", "The crystal's relaxation began in space group R-3 with 10 atoms in the primitive cell, and didn't keep that symmetry.", "The lowest calculated mixture of competing phases rests on the fitted energy of Cr, with which that metal's compounds are usually off by 0.1 eV for each of its atoms, and seldom by over 0.3. Alloys and other metal-rich compounds of Cr are left out in r²SCAN+U, and one of them might lower the mixture."]}, "run_times": {"this_property": ["r²SCAN+U finite-difference Γ-point phonons with their ground state (20 atoms, 108 k-points, spin-polarised): 44 min on 16 vCPUs (AMD EPYC).", "r²SCAN+U single point with Berry-phase polarisation, 74 runs (20 atoms, spin-polarised): from 41 s (168 k-points) to 2.2 min (280 k-points) on 16 vCPUs, summing to 96 min.", "HSE06 single point (20 atoms, 48 k-points, spin-polarised): 13 min on 16 vCPUs (AMD EPYC).", "HSE06 DFPT permittivity and Born charges with their ground state (20 atoms, 48 k-points, further k-points of its own for the field's response, spin-polarised): 6.1 min on 32 vCPUs (AMD EPYC).", "PBEsol+U single point, 4 runs (20 atoms, spin-polarised): from 12 s (24 k-points, light settings) to 43 s (60 k-points) on 4 vCPUs (AMD EPYC), summing to 1.8 min.", "PBEsol+U search for the lowest filling of the orbitals, 2 runs (20 atoms, 18 k-points, spin-polarised, light settings): 17 to 96 s each on 4 vCPUs (AMD EPYC).", "PBEsol+U relaxation, 2 runs (20 atoms, spin-polarised): 42 s (210 k-points, 2 steps) and 47 s (60 k-points, 9 steps) on 16 vCPUs (AMD EPYC).", "PBEsol+U single point with band energies, 3 runs (20 atoms, 210 k-points, spin-polarised): from 30 s (bands at 15 k-points) to 55 s (bands at 133 k-points) on 16 vCPUs (AMD EPYC), summing to 2.0 min.", "PBEsol+U DFPT Γ-point phonons, permittivity and Born charges with their ground state (20 atoms, 80 k-points, further k-points of its own for the field's response, spin-polarised): 5.6 min on 16 vCPUs (AMD EPYC).", "PBEsol+U single point with Berry-phase polarisation, 13 runs (20 atoms, 75 k-points, spin-polarised): 11 to 20 s each on 16 vCPUs (AMD EPYC), summing to 3.6 min.", "Together these used 48 vCPU-hours."]}}